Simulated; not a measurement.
{"formula": "Y8InSb3Te4", "space_group": "R-3m", "property": "orbital make-up of the electronic states", "method": {"name": "r²SCAN+rVV10, with Löwdin's projections of the states", "program": "our DFT code", "known_error": "In our tests on 61 crystals, our DFT code and VASP agreed within 0.05 eV on a centre and 1 point on a share nine times in ten, but another choice of orbitals often changes a share by 10 to 60% of itself, and typically moves a centre by 0.1 eV, or by 0.3 for an early metal's d and 0.7 for a metal's p."}, "notes": ["Our DFT code projects the states on free atoms' orbitals, made orthogonal by Löwdin's method, and our own script averages over energy, so counts and shares are approximate.", "A shell's centre is the mean energy of the middle 80% of its filled states, over all its element's atoms, and its marks are the means around their 10% and 90% points. Its count includes its share of the bonds, so a formally empty shell has one too.", "Energies are from the Fermi level, and states are counted down to −17 eV. A shell may have gaps between its marks, so its centre is a mean and needn't be a level. Weight in a distant band can pull a mark far out, and the centre too.", "Densities of states are of both spins, and are converged to about 5%, except beside narrow peaks and in dips. Those at the Fermi level are averaged over about 0.1 eV, so beside a steep edge they take in its tail.", "The rest of the states lies in shells that aren't named, such as most elements' outer s, or in no orbital, as between the atoms. Most metals' empty p shells aren't projected on, so their neighbours' counts and shares take in part of that weight.", "The d shell of Y is wide enough to take in part of the neighbours' states, so its weight in the filled states and at the Fermi level can be too high.", "These states are calculated without spin–orbit coupling, which would split In 5p, Sb 5p and Te 5p."], "values": {"filled_shells": {"Y 4d": {"electrons_per_atom": 2.1, "centre_eV": -2.95, "lower_mark_eV": null, "upper_mark_eV": -0.6}, "In 5s": {"electrons_per_atom": 1.2, "centre_eV": -5.58, "lower_mark_eV": -6.1, "upper_mark_eV": -4.0}, "In 5p": {"electrons_per_atom": 2.6, "centre_eV": -1.24, "lower_mark_eV": -3.9, "upper_mark_eV": -0.5}, "Sb 5s": {"electrons_per_atom": 1.5, "centre_eV": -9.86, "lower_mark_eV": -10.1, "upper_mark_eV": -9.1}, "Sb 5p": {"electrons_per_atom": 3.9, "centre_eV": -2.92, "lower_mark_eV": -4.4, "upper_mark_eV": -2.1}, "Te 5s": {"electrons_per_atom": 1.6, "centre_eV": -12.56, "lower_mark_eV": -12.8, "upper_mark_eV": -12.1}, "Te 5p": {"electrons_per_atom": 4.6, "centre_eV": -4.22, "lower_mark_eV": -5.3, "upper_mark_eV": -3.0}}, "states_at_the_fermi_level_per_eV_per_atom": 0.3, "mean_states_per_eV_per_atom_in_ranges_from_the_fermi_level": {"−1.5 to 0 eV": 0.33, "−0.3 to 0 eV": 0.26, "0 to 0.3 eV": 0.35, "0 to 1.5 eV": 0.58}, "shares_at_the_fermi_level_percent": {"Y 4d": 77, "In 5p": 7, "Te 5p": 6, "Sb 5p": 5, "the rest": 5}, "states_at_the_fermi_level_per_eV_per_atom_of_its_element": {"Y 4d": 0.46, "In 5s": 0.002, "In 5p": 0.31, "Sb 5s": 0.003, "Sb 5p": 0.075, "Te 5s": 0.003, "Te 5p": 0.07}}, "structure": {"cell": {"a": 8.73, "c": 21.434}, "sites": [["Y", "6c", 0, 0, 0.2541], ["Y", "18h", 0.1641, 0.8359, 0.079], ["In", "3a", 0, 0, 0], ["Sb", "9e", 0.5, 0, 0], ["Te", "3b", 0, 0, 0.5], ["Te", "9d", 0.5, 0, 0.5]], "relaxed_in": "r²SCAN+rVV10", "starting_structure": "a calculated one from the Alexandria database"}, "ground_state": {"method": "r²SCAN+rVV10", "program": "our DFT code", "energy_above_hull_meV_per_atom": 12, "magnetic_order": "none"}, "notes_on_the_results": {"notes": ["Part of Y 4d lies far down, among the s bands, which pull its lower mark down to −8.1 eV, so that isn't given as a value.", "Within 1.5 eV of the Fermi level the density of states, per eV and atom and averaged over about 0.1 eV, is highest (0.97) at the upper end of that range. Within 1.5 eV of the Fermi level it is lowest (0.017) at the lower end of that range."]}, "run_times": {"this_property": ["Our DFT code, r²SCAN+rVV10 single point with density of states (16 atoms, 5×5×5 k-mesh, 9×9×9 k-mesh for the density of states): 48 s on 16 vCPUs (AMD EPYC)."]}}